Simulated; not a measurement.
{"formula": "CsCdAuTe2", "space_group": "Cmme", "property": "orbital make-up of the electronic states", "method": {"name": "r²SCAN+rVV10, with Löwdin's projections of the states", "program": "our DFT code", "known_error": "In our tests on 61 crystals, our DFT code and VASP agreed within 0.05 eV on a centre and 1 point on a share nine times in ten, but another choice of orbitals often changes a share by 10 to 60% of itself, and typically moves a centre by 0.1 eV, or by 0.3 for an early metal's d and 0.7 for a metal's p."}, "notes": ["Our DFT code projects the states on free atoms' orbitals, made orthogonal by Löwdin's method, and our own script averages over energy, so counts and shares are approximate.", "A shell's centre is the mean energy of the middle 80% of its filled states, over all its element's atoms, and its marks are the means around their 10% and 90% points. Its count includes its share of the bonds, so a formally empty shell has one too.", "In our tests against measurement (in arXiv:1505.05245 and arXiv:2007.11150), r²SCAN put the d states of Zn and Cd 1.6 to 3.2 eV too high.", "Energies are from the valence-band top, and states are counted down to −12 eV, or −17 for Cs 5p, Cd 4d, Te 5s and Te 5p. A shell may have gaps between its marks, so its centre is a mean and needn't be a level. Weight in a distant band can pull a mark far out, and the centre too.", "The shares of the highest filled and the lowest empty state are means over any states that are degenerate with them. Those within 0.3 eV can differ, since a flatter band nearby can outweigh that state.", "The empty d shell of Cs isn't projected on, so the other atoms' shares take in part of that weight.", "These states are calculated without spin–orbit coupling, which would split Au 5d, Cs 5p and Te 5p.", "The remaining notes are on the crystal's structure and ground state.", "The gap in r²SCAN+rVV10 is typically 20 to 30% too narrow, by our tests.", "With spin–orbit coupling a gap in r²SCAN+rVV10 is usually too narrow, so it needn't be nearer the real one than the gap without."], "caution": "Some of these results are doubtful; see the notes after them.", "structure": {"cell": {"a": 6.881, "b": 14.983, "c": 6.923}, "sites": [["Cs", "4g", 0, 0.25, 0.2723], ["Cd", "4a", 0.25, 0, 0], ["Au", "4d", 0, 0, 0.5], ["Te", "8m", 0, 0.1146, 0.7789]], "relaxed_in": "r²SCAN+rVV10", "starting_structure": "a calculated one from the Alexandria database"}, "values": {"filled_shells": {"Cs 5p": {"electrons_per_atom": 6.0, "centre_eV": -8.7, "lower_mark_eV": -8.8, "upper_mark_eV": -8.5}, "Cd 4d": {"electrons_per_atom": 10.0, "centre_eV": -8.28, "lower_mark_eV": -8.6, "upper_mark_eV": -8.1}, "Au 5d": {"electrons_per_atom": 9.8, "centre_eV": -2.94, "lower_mark_eV": -4.2, "upper_mark_eV": -1.6}, "Te 5s": {"electrons_per_atom": 1.9, "centre_eV": -10.68, "lower_mark_eV": -11.2, "upper_mark_eV": -6.9}, "Te 5p": {"electrons_per_atom": 4.9, "centre_eV": -1.91, "lower_mark_eV": -4.3, "upper_mark_eV": -0.5}}, "shares_within_0.3_eV_of_the_valence_band_top_percent": {"Te 5p": 80, "Au 5d": 13, "Cd 4d": 2, "the rest": 5}, "shares_within_0.3_eV_of_the_conduction_band_bottom_percent": {"Te 5p": 19, "Te 5s": 2, "Au 5d": 1, "the rest": 78}, "shares_of_the_highest_filled_state_percent": {"Te 5p": 67, "Au 5d": 17, "Cd 4d": 1, "Te 5s": 1, "the rest": 14}, "shares_of_the_lowest_empty_state_percent": {"Te 5p": 16, "Te 5s": 4, "Au 5d": 1, "the rest": 79}}, "ground_state": {"method": "r²SCAN+rVV10", "program": "our DFT code", "energy_above_hull_meV_per_atom": 6, "magnetic_order": "none"}, "notes_on_the_results": {"notes": ["The highest energy at which Cs 5p holds most of the states is −8.56 eV, with no empty range between that and the next filled states.", "The rest of the states lies in shells that aren't named, such as most elements' outer s, or in no orbital, as between the atoms. At the conduction-band bottom it is so large that the named shells are a poor description. Most metals' empty p shells aren't projected on, so their neighbours' counts and shares take in part of that weight."]}, "run_times": {"this_property": ["Our DFT code, r²SCAN+rVV10 single point with density of states (10 atoms, 4×4×4 k-mesh, 648-point k-mesh for the density of states): 34 s on 16 vCPUs (Intel Xeon)."]}}